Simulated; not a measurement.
{"formula": "AgAl5S8", "space_group": "F-43m", "property": "orbital make-up of the electronic states", "method": {"name": "r²SCAN, with Löwdin's projections of the states", "program": "our DFT code", "known_error": "In our tests on 61 crystals, our DFT code and VASP agreed within 0.05 eV on a centre and 1 point on a share nine times in ten, but another choice of orbitals often changes a share by 10 to 60% of itself, and typically moves a centre by 0.1 eV, or by 0.3 for an early metal's d and 0.7 for a metal's p."}, "notes": ["Our DFT code projects the states on free atoms' orbitals, made orthogonal by Löwdin's method, and our own script averages over energy, so counts and shares are approximate.", "A shell's centre is the mean energy of the middle 80% of its filled states, over all its element's atoms, and its marks are the means around their 10% and 90% points. Its count includes its share of the bonds, so a formally empty shell has one too.", "Energies are from the valence-band top, and states are counted down to −12 eV, or −17 for Al 3p and S 3p. A shell may have gaps between its marks, so its centre is a mean and needn't be a level. Weight in a distant band can pull a mark far out, and the centre too.", "The shares of the highest filled and the lowest empty state are means over any states that are degenerate with them. Those within 0.3 eV can differ, since a flatter band nearby can outweigh that state.", "The remaining notes are on the crystal's structure and ground state.", "r²SCAN puts Cu's and Ag's filled d levels too high, so such a compound's gap is typically 0.6 to 1.1 eV too narrow, and can close."], "caution": "Some of these results are doubtful; see the notes after them.", "values": {"filled_shells": {"Ag 4d": {"electrons_per_atom": 9.7, "centre_eV": -3.1, "lower_mark_eV": -4.8, "upper_mark_eV": -0.8}, "Al 3p": {"electrons_per_atom": 1.6, "centre_eV": null, "lower_mark_eV": null, "upper_mark_eV": -2.2}, "S 3p": {"electrons_per_atom": 4.7, "centre_eV": -3.23, "lower_mark_eV": -6.0, "upper_mark_eV": -1.0}}, "shares_within_0.3_eV_of_the_valence_band_top_percent": {"S 3p": 70, "Ag 4d": 23, "Al 3p": 2, "the rest": 5}, "shares_within_0.3_eV_of_the_conduction_band_bottom_percent": {"Al 3p": 23, "S 3p": 15, "Ag 4d": 2, "the rest": 60}, "shares_of_the_highest_filled_state_percent": {"S 3p": 71, "Ag 4d": 22, "Al 3p": 2, "the rest": 5}, "shares_of_the_lowest_empty_state_percent": {"S 3p": 8, "Al 3p": 7, "the rest": 85}}, "structure": {"cell": {"a": 10.12}, "sites": [["Ag", "4a", 0, 0, 0], ["Al", "4c", 0.25, 0.25, 0.25], ["Al", "16e", 0.6318, 0.6318, 0.6318], ["S", "16e", 0.3832, 0.3832, 0.3832], ["S", "16e", 0.8632, 0.8632, 0.8632]], "relaxed_in": "r²SCAN", "starting_structure": "a calculated one from the Materials Project"}, "ground_state": {"method": "r²SCAN", "program": "our DFT code", "energy_above_hull_meV_per_atom": 27, "magnetic_order": "none"}, "notes_on_the_results": {"notes": ["Part of Al 3p lies far down, among the s bands, which pull its lower mark down to −13.7 eV, and can pull its centre too, which comes out at −7.00 eV, so neither is given as a value.", "The rest of the states lies in shells that aren't named, such as most elements' outer s, or in no orbital, as between the atoms. At the conduction-band bottom it is so large that the named shells are a poor description. Most metals' empty p shells aren't projected on, so their neighbours' counts and shares take in part of that weight."]}, "run_times": {"this_property": ["Our DFT code, r²SCAN single point with density of states (14 atoms, 5×5×5 k-mesh, 10×10×10 k-mesh for the density of states): 9 s on 16 vCPUs (AMD EPYC)."]}}